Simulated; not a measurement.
{"material": "amorphous In₄₇Zn₃₀Zr₂₃ oxide", "nominal_atomic_percent": {"In": 19.07, "O": 59.43, "Zn": 12.17, "Zr": 9.33}, "how_its_cells_were_made": "The learned potential PET-MAD-S 1.6 cooled 6 melts of about 98 atoms (starting temperature 3400 to 4100 K) at 78 to 250 K/ps, with its pressure corrected to DFT's, to 45% of their starting temperature, and then to 300 K in a few ps. VASP, in r²SCAN+rVV10 without spin, then relaxed each glass's atoms and volume at 0 K. Springs kept the hot anions from pairing. So fast a quench leaves more disorder than a real glass has, and the composition may really crystallise or unmix.", "cell": "Number 4 of 6. One cell's values scatter about the glass's.", "atoms_in_the_cell": {"In": 20, "O": 60, "Zn": 12, "Zr": 9}, "structure": {"method": "A learned potential's quench, last relaxed in r²SCAN+rVV10 by our DFT code.", "cubic_cell_side_angstrom": 10.959, "positions_angstrom": {"In": [[4.81, 10.34, 5.84], [10.27, 0.2, 4.06], [8.01, 5.82, 8.98], [0.62, 8.53, 1.13], [2.47, 7.78, 6.32], [9.4, 6.06, 1.3], [6.57, 2.55, 6.59], [6.84, 3.54, 1.26], [3.53, 7.71, 3.26], [0.26, 9.47, 7.54], [9.6, 3.52, 3.85], [6.11, 6.87, 0.68], [7.47, 7.28, 6.03], [6.6, 4.66, 3.96], [0.35, 0.78, 10.3], [8.13, 8.92, 3.02], [1.42, 1.55, 5.68], [9.47, 2.78, 7.09], [0.61, 4.31, 10.28], [5.18, 10.31, 1.54]], "O": [[8.07, 1.17, 7.17], [1.91, 6.83, 4.54], [0.16, 6.66, 2.35], [8.86, 7.63, 4.53], [5.98, 5.72, 7.96], [10.12, 7.64, 10.91], [4.41, 10.83, 10.67], [9.06, 1.56, 2.85], [9.59, 4.79, 10.52], [7.56, 2.0, 0.09], [5.0, 3.1, 0.11], [10.38, 2.12, 5.29], [3.2, 5.74, 2.73], [6.84, 10.77, 9.54], [4.08, 0.33, 2.98], [7.82, 7.38, 1.71], [3.43, 4.35, 8.88], [2.13, 3.74, 5.26], [3.93, 8.66, 5.13], [10.22, 9.32, 2.85], [1.61, 10.45, 0.58], [1.81, 8.83, 2.92], [8.33, 10.41, 4.62], [1.37, 10.73, 8.82], [10.9, 4.22, 7.25], [10.0, 1.95, 9.07], [5.12, 3.68, 5.4], [6.56, 9.08, 6.77], [7.82, 3.73, 8.27], [2.27, 8.01, 10.85], [5.3, 2.34, 8.32], [4.3, 10.46, 7.92], [1.18, 1.03, 3.43], [3.21, 6.0, 7.0], [10.66, 5.48, 4.66], [7.99, 3.65, 5.3], [2.08, 8.34, 8.26], [2.17, 5.25, 0.26], [0.27, 7.8, 6.24], [5.0, 8.29, 1.88], [9.54, 10.65, 10.8], [3.1, 3.13, 2.65], [0.51, 10.57, 5.77], [6.97, 5.04, 10.61], [6.0, 6.38, 4.96], [5.63, 5.14, 2.07], [1.2, 5.66, 8.78], [4.56, 5.84, 10.64], [9.24, 9.68, 8.13], [1.14, 2.49, 0.14], [8.86, 6.68, 7.39], [0.28, 3.87, 2.57], [3.46, 1.1, 5.62], [2.01, 2.29, 7.64], [5.96, 0.97, 5.17], [4.38, 8.21, 9.43], [6.12, 2.57, 3.05], [7.12, 10.57, 2.12], [7.22, 7.85, 9.78], [8.31, 4.56, 2.5]], "Zn": [[4.91, 5.47, 6.31], [7.31, 1.0, 3.71], [8.56, 0.67, 1.16], [8.6, 0.47, 9.03], [8.96, 8.84, 10.03], [1.29, 2.33, 2.03], [3.66, 1.36, 7.78], [8.69, 3.12, 9.94], [10.45, 5.97, 6.59], [5.72, 1.34, 10.11], [2.25, 10.67, 2.53], [8.21, 10.31, 6.51]], "Zr": [[4.32, 2.15, 4.04], [10.93, 7.66, 4.11], [1.56, 4.93, 3.73], [5.96, 9.19, 8.77], [5.36, 4.27, 9.26], [2.86, 9.69, 9.81], [2.0, 4.29, 7.34], [2.88, 6.55, 9.56], [3.77, 4.51, 1.21]]}}, "density": {"method": "The volume that VASP's r²SCAN+rVV10 gave after the learned potential's quench.", "known_error": "It was 4% from the measured density (root mean square) in 45 oxide glasses and dense films.", "g_per_cm3": 6.13}, "thermal_conductivity": {"method": "Calculated by the harmonic theory of Allen and Feldman, in r²SCAN+rVV10 without spin, by our plane-wave PAW DFT code. That relaxed the cell's atoms again at its volume, to 0.003 eV/Å, and found its force constants by perturbation theory, at 500 eV and Γ. They were interpolated to 4×4×4 wavevectors, with the long-ranged forces of the Born charges. A mode's diffusivity sums its couplings to the others by the heat flux, and we gave that sum's delta function a Gaussian's standard deviation of 1 meV, which is four spacings of the lower half of the modes. The modes have Bose–Einstein statistics, and the structure is frozen at every temperature. Anharmonicity, the long free paths of sound waves, any electrons' heat and a film's interfaces are left out.", "known_error": "It usually reads low, and it failed its check on films. For about 55 bulk oxide glasses at room temperature, it gave a median 0.8 of the measured value, and 0.65 to 1.1 for eight in ten. About a quarter of those were measured as diffusivities, which we multiplied by our own heat capacities. For 19 oxide and nitride films the median was 0.8 too, but that range was 0.5 to 1.6, and it predicted the changes between one laboratory's films no better than assuming none. In–Zn and In–Ga–Zn oxides read 0.45 to 0.75, and no oxide of Hf or Zr could be checked. Other temperatures are nearly unchecked, and the cold values can be much lower still, as Si₃N₄'s was at 100 K.", "at_300_k_w_per_m_k": 0.811, "along_x_y_and_z_at_300_k_w_per_m_k": [0.842, 0.822, 0.77], "by_temperature_w_per_m_k": {"100 K": 0.445, "150 K": 0.591, "200 K": 0.693, "250 K": 0.763, "300 K": 0.811, "400 K": 0.869, "500 K": 0.901, "600 K": 0.919}}, "dielectric_response": {"method": "Perturbation theory in r²SCAN+rVV10 by our DFT code, on a shifted 2×2×2 mesh, with the ions' part from the harmonic modes at Γ. One soft mode can dominate that part in a cell.", "known_error": "These weren't themselves checked against measurements. In 356 oxide cells both constants were a median 2% above those of a method in VASP, whose static constant erred by about 25% against measured oxides. That one was 1.6 to 1.8 times too high for five of nine films with much La or Zr, and only 0.4 to 0.6 of the four highest measured constants, those of Nb₂O₅, SrTa₂O₆, LaLuO₃ and a bismuth borate.", "electronic_dielectric_constant": 4.4, "static_dielectric_constant": 15.7, "mean_born_charges_e": {"In": 3.26, "O": -2.25, "Zn": 2.14, "Zr": 4.91}}, "notes_on_the_results": {"remarks": ["2 of the 6 melts showed Bragg peaks at first, and ended amorphous only when cooled again, faster."]}, "run_times": ["r²SCAN+rVV10 relaxation, perturbation theory with a field and Allen–Feldman sums in our DFT code (101 atoms): 671 s on 16 vCPUs (AMD EPYC)."]}